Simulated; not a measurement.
{"film": "amorphous Ga–Zn oxide (Ga:Zn = 1:1)", "defect": "one H in an oxygen vacancy", "method": "Plane-wave PAW DFT in VASP 6.6.1, with the potentials In_d, Ga_d_GW, Zn, O and H, at 450 eV, in a periodic amorphous cell of about 72 metal atoms, made self-consistent at the one k-point (¼, ¼, ¼). Each run begins with a rough one in PBEsol, which in a charged cell gives a BRMIX warning, as it starts from neutral atoms. Every run is a single point at a structure that r²SCAN relaxed in our DFT code, in a cell that a learned potential had quenched. A defect's structure is a minimum from a search about one site. It needn't be the lowest there, nor its charge the stable one. The cell has one defect for about 100 O, and a uniform background cancels any charge. Its O are matched to the perfect film's by the least movement, which also names any vacant site, and a distance from the defect is from the nearest of that site and its H. r²SCAN and LAK are meta-GGAs, and HSE06 is a screened hybrid. A quadrupole coupling, as NMR sees it, is C_Q = eQV_zz/h, where V_zz is the largest principal value in size of the electric field gradient at the nucleus, with the atoms at rest and no spin. η is that tensor's asymmetry, from 0 to 1, and near 1 the sign of C_Q means little. Q is 2.85783 for ²H, −25.58 for ¹⁷O, 772 for ¹¹⁵In, 107 for ⁷¹Ga and 122 for ⁶⁷Zn, in mb (Pyykkö, Mol. Phys. 116, 1328, 2018), the last good to 8%. The cores are frozen, so their polarisation is left out. The atoms described are any H, any hydroxyl's O, the nearest metal to any H on metal and, where electrons are trapped, the nearby metal or pair of metals whose spheres gain most s electrons in r²SCAN. Beside an H, those must also match the metals that hold the electrons in our DFT code. If that leaves no O or no metal, the most changed one is added, which is that within 4 Å whose 1s level the defect moves most, up or down. In, Ga and Zn count as bonded to O within 2.65, 2.35 and 2.5 Å, and to H within 2.45, 2.2 and 2.25, and H to O within 1.3.", "film's_making": "The film is modelled by 8 cubic, periodic and stoichiometric cells of 162 atoms, with no surface and no hydrogen of their own. A learned potential cooled each from a melt, at 10 K/ps from 1,900 to 700 K, at no pressure. r²SCAN relaxed the cells to zero pressure, though a cube keeps a shear stress of about 1 GPa, and aged them: it put a vacancy (neutral, and +2) or a proton at each O, or a hydride beside each metal atom, relaxed, undid that and relaxed again, and kept any form that was over 0.04 eV lower with no O–O or metal–metal bond. A wider search can still find lower ones. A sputtered or ALD film isn't made so, and its structure may differ.", "known_errors": "Against PySCF's r²SCAN with all electrons in 11 small molecules, the gradients at In, Ga and Zn were on average 10 to 12% too small with the usual potentials, and 2 to 4% with semicore ones, which free the next s and p shells. With either they were about 4% too small at O, and 3% too large at H. In four cells of amorphous InGaZnO₄, semicore potentials raised In's by 10%, Ga's by 9% and Zn's by 4%. No value here is corrected for that. In five defects' cells with the usual potentials, a cutoff of 600 eV or four k-points moved an element's in r²SCAN by under 1% on average. No larger cell was tried, and no second code has repeated a film.", "lab_check": "Against seven measured couplings of Zn, Ga and O in crystalline oxides and hydroxides, r²SCAN's median miss was 20%, which misses our bar of 15%, LAK's 20% and HSE06's 18%. r²SCAN's were 20 to 26% too small at three Ga, 43% at the one Zn, and up to 17% too large at three O. With semicore potentials, which we tried afterwards, its median miss was 18%. We found none at In or H, or in a film.", "series": "Quadrupole couplings: single H atoms in oxygen vacancies in amorphous Ga–Zn oxide (Ga:Zn = 1:1)", "cell": {"name": "cell 5, site 148", "atoms_with_no_defect": "Ga36 Zn36 O90", "side_Å": 12.7, "film's_density_g/cm³": 5.17}, "charge": "−1", "hydrogen_is": "H on metal", "metals_about_the_vacant_site_in_the_perfect_film": "Ga2Zn", "atoms_within_4_Å_of_the_defect_or_described_below,_by_their_numbers_in_this_cell,_xyz_in_Å": "the vacant site: -0.90 0.32 1.48; H 161: 0.00 0.00 0.00; Ga 31: -0.06 -0.46 1.58; Ga 4: -1.89 0.84 2.71; Zn 48: -1.07 0.54 -1.25; O 105: -0.12 -0.50 -2.56; O 83: 1.85 -0.52 1.80; Ga 16: 2.63 0.14 0.23; O 134: -0.09 -2.33 1.38; O 78: 1.60 2.09 0.85; O 160: -2.86 0.03 -0.52; O 84: 2.32 0.85 -1.43; O 133: -0.58 2.37 -1.57; O 151: -0.99 2.06 3.83; Zn 67: 1.24 2.45 -1.02; O 139: -3.55 1.91 2.01; O 153: -3.02 -0.17 3.77; Ga 22: 1.51 0.20 -2.94; O 108: -1.52 3.53 0.80; Zn 43: -0.85 -2.33 -2.33; O 147: 2.92 -1.71 -0.41; Ga 1: -3.95 1.36 0.19; Zn 56: 1.65 -3.01 0.63; Zn 53: 0.30 3.69 1.30; O 99: 1.03 -0.56 4.43; Ga 11: -1.65 -3.26 1.10; O 92: -3.19 -2.58 1.86; Ga 12: -3.03 -1.98 3.58; Zn 37: 0.29 1.11 5.01; O 136: -1.81 -3.30 -0.75", "about_this_form": ["Its H is bonded as at charge +1, and metals nearby trap the two further electrons. Except in Ga-rich films with no In, such forms nearly always lie over their site's form at +1 in HSE06, even with the Fermi level at the conduction edge."], "nuclei": [{"nucleus": "²H of atom 161", "is": "an H on metal", "neighbours_(and_how_many_O_each_metal_has)": "Ga at 1.65 Å (2 O), Zn at 1.73 Å (3 O); nearest O at 2.62 and 2.63 Å", "C_Q_MHz": {"r²SCAN": 0.079, "LAK": 0.082, "HSE06": 0.082}, "η": {"r²SCAN": 0.25, "LAK": 0.25, "HSE06": 0.25}}, {"nucleus": "¹⁷O of atom 99", "is": "the most changed O within 4 Å", "neighbours_(and_how_many_O_each_metal_has)": "Ga at 1.86 Å (4 O), Zn at 1.93 Å (4 O), Ga at 1.96 Å (5 O)", "from_the_defect_Å": 3.63, "in_the_perfect_film": "Ga at 1.88 Å (4 O), Ga at 1.88 Å (4 O), Zn at 1.94 Å (4 O)", "moved_from_there_Å": 0.71, "in_the_perfect_film_in_r²SCAN": {"C_Q_MHz": 4.9, "η": 0.29}, "C_Q_MHz": {"r²SCAN": 5.86, "LAK": 5.54, "HSE06": 6.03}, "η": {"r²SCAN": 0.33, "LAK": 0.33, "HSE06": 0.35}}, {"nucleus": "⁷¹Ga of atom 31", "is": "a metal with a share of the trapped electrons", "neighbours": "O at 1.88 and 1.92 Å; H at 1.65 Å; nearest metal Ga at 2.52 Å", "from_the_defect_Å": 1.15, "in_the_perfect_film": "O at 1.84, 1.84, 1.85 and 1.88 Å; nearest metal Ga at 3.10 Å", "moved_from_there_Å": 0.84, "s_electrons_gained_in_r²SCAN": 0.11, "in_the_perfect_film_in_r²SCAN": {"C_Q_MHz": 17.5, "η": 0.2}, "C_Q_MHz": {"r²SCAN": -21.0, "LAK": -22.4, "HSE06": -22.0}, "η": {"r²SCAN": 0.56, "LAK": 0.52, "HSE06": 0.52}}, {"nucleus": "⁷¹Ga of atom 4", "is": "a metal with a share of the trapped electrons", "neighbours": "O at 1.85, 1.88 and 2.09 Å; nearest metal Ga at 2.52 Å", "from_the_defect_Å": 1.67, "in_the_perfect_film": "O at 1.83, 1.83, 1.84 and 1.92 Å; nearest metal Ga at 3.10 Å", "moved_from_there_Å": 0.32, "s_electrons_gained_in_r²SCAN": 0.11, "in_the_perfect_film_in_r²SCAN": {"C_Q_MHz": 12.9, "η": 0.52}, "C_Q_MHz": {"r²SCAN": 28.3, "LAK": 29.1, "HSE06": 29.2}, "η": {"r²SCAN": 0.58, "LAK": 0.63, "HSE06": 0.6}}], "other_atoms_within_4_Å": {"columns": "the atom (and its neighbours), its distance from the defect in Å, C_Q in MHz in the perfect film in r²SCAN, the same here in r²SCAN, LAK and HSE06, and η here in r²SCAN", "rows": ["Zn 48 (3 O and 1 H, was 4 O) 1.73 14.7 19.7 19.8 20.3 0.23", "O 105 (GaZn2) 2.62 5.34 4.98 -4.61 5.11 0.96", "O 83 (Ga3) 2.63 5.32 5.27 5.05 5.44 0.04", "Ga 16 (5 O) 2.64 -15.0 -22.4 -22.8 -23.2 0.61", "O 134 (Ga2Zn) 2.71 5.41 5.49 5.12 5.66 0.06", "O 78 (Ga2Zn2, was Ga2Zn) 2.77 4.33 3.65 3.39 3.81 0.83", "O 160 (Ga2Zn) 2.82 5.46 5.31 5.01 5.43 0.46", "O 84 (Ga2Zn) 2.86 -2.99 -4.19 -3.93 -4.36 0.44", "O 133 (GaZn2) 2.90 4.91 4.71 4.44 4.84 0.38", "O 151 (Ga2Zn) 2.92 4.32 4.63 4.28 4.82 0.29", "Zn 67 (4 O) 2.93 26.1 18.3 18.6 18.6 0.70", "O 139 (Ga3Zn) 3.14 3.70 3.64 3.50 3.74 0.92", "O 153 (Ga2Zn) 3.17 5.71 5.16 4.75 5.39 0.46", "Ga 22 (4 O) 3.31 16.9 -14.0 -14.0 -14.8 0.95", "O 108 (GaZn2) 3.34 4.73 4.66 4.30 4.85 0.72", "Zn 43 (4 O) 3.40 14.1 23.6 24.0 23.7 0.50", "O 147 (Ga2Zn2) 3.41 -2.43 -2.85 -2.68 -2.98 0.26", "Ga 1 (4 O) 3.47 -25.6 -19.2 -19.2 -19.9 0.45", "Zn 56 (4 O) 3.49 14.7 17.7 18.0 18.0 0.46", "Zn 53 (4 O, was 3 O) 3.58 40.6 -26.7 -26.9 -28.0 0.81", "Ga 11 (4 O) 3.68 12.7 10.9 10.9 11.4 0.63", "O 92 (Ga2Zn) 3.71 5.44 5.41 5.00 5.62 0.43", "Ga 12 (4 O) 3.77 15.2 12.3 12.2 12.7 0.40", "Zn 37 (4 O) 3.81 -16.7 18.6 18.9 18.8 0.61", "O 136 (Ga2Zn) 3.84 5.46 5.39 4.98 5.60 0.10"]}, "run_times": ["r²SCAN ground state, with core levels and field gradients, in VASP, 2 runs (162 atoms): 550 to 818 s each on 16 vCPUs (AMD EPYC).", "LAK ground state, with core levels and field gradients, in VASP (162 atoms): 698 s on 16 vCPUs (AMD EPYC).", "HSE06 ground state, with core levels and field gradients, in VASP (162 atoms): 2,849 s on 16 vCPUs (Intel Xeon)."]}